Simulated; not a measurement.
{"formula": "PaOBr3", "space_group": "C2/m", "property": "spin–orbit splittings at the band edges", "method": {"name": "r²SCAN with spin–orbit coupling", "program": "dft", "known_error": "In our tests on 11 semiconductors with no atom heavier than tellurium, r²SCAN's split-off energies were typically 5% under the measured ones (in Carrier and Wei, arXiv:cond-mat/0403409), while its gaps are usually too narrow, and its spin splittings have had only one test against measurement (Sakano et al., arXiv:1205.3005)."}, "notes": ["The bands, and so the gap, were made self-consistent with spin–orbit coupling, with no atom moved.", "The crystal has an inversion, which with time reversal keeps every level twofold, so no band's spins are split.", "Coordinates of k are in the reciprocal axes of the conventional cell.", "The remaining notes are on the crystal's structure and ground state.", "Few compounds of Pa have been made, so a missing competing phase is likelier than usual.", "Where empty 5f levels set the gap, that in r²SCAN+rVV10 can be far narrower than a hybrid functional's, and we haven't tested it against measurement.", "With spin–orbit coupling a gap in r²SCAN+rVV10 is usually too narrow, so it needn't be nearer the real one than the gap without."], "caution": "The crystal's structure or ground state is in some doubt; see the notes after the results.", "structure": {"cell": {"a": 16.901, "b": 3.992, "c": 9.716, "beta": 118.69}, "sites": [["Pa", "4i", 0.2123, 0, 0.3144], ["O", "4i", 0.2704, 0, 0.585], ["Br", "4i", 0.0403, 0, 0.2492], ["Br", "4i", 0.3796, 0, 0.356], ["Br", "4i", 0.3332, 0, 0.935]], "relaxed_in": "r²SCAN+rVV10", "starting_structure": "a measured one from the Crystallography Open Database"}, "values": {"r²SCAN_gap_without_the_coupling_eV": 2.06, "r²SCAN_gap_with_the_coupling_eV": 1.81, "valence_top_at": "zone-boundary point k = (0, 0, 0.5)", "conduction_bottom_at": "near k = (0.81, 0.06, 0.15)", "valence_spin_splitting_meV": 0, "valence_spin_splitting_coefficient_α_eV_Å": 0, "conduction_spin_splitting_meV": 0, "conduction_spin_splitting_coefficient_α_eV_Å": 0}, "ground_state": {"method": "r²SCAN+rVV10", "program": "dft", "energy_above_hull_meV_per_atom": 0, "magnetic_order": "none"}, "notes_on_the_results": {"notes": ["Without the coupling, neither edge is a threefold level that lies clear of the other bands, so no split-off energy is given.", "The remaining notes are on the crystal's structure and ground state.", "The crystal's relaxation moved far from the starting structure."]}, "run_times": {"this_property": ["r²SCAN single point, 2 runs (10 atoms): 12 s (36 k-points) and 32 s (144 k-points) on 4 vCPUs (AMD EPYC).", "r²SCAN single point with band energies (10 atoms, 36 k-points, bands at 99 k-points): 9 s on 16 vCPUs (AMD EPYC).", "r²SCAN single point with band energies (10 atoms, 36 k-points, bands at 46 k-points): 14 s on 4 vCPUs (AMD EPYC).", "r²SCAN+SOC single point with band energies (10 atoms, 36 k-points, with a search for the band edges over many further k-points): 2.7 min on 16 vCPUs (AMD EPYC).", "Together these used 50 vCPU-minutes."]}}